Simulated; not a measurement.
{"formula": "Cs2CaF4", "space_group": "I4/mmm", "property": "infrared spectrum", "method": {"name": "r²SCAN, from the harmonic vibrations at Γ and the Born charges", "program": "dft", "known_error": "In our tests of r²SCAN on 200 measured infrared and Raman lines of 41 crystals, half of the frequencies were within 1.6% and nine in ten within 7%, soft ones worst, but no intensity was compared with a measurement."}, "notes": ["By symmetry, the optical modes are 2A1g + 2Eg, seen in Raman spectra alone; 3A2u + 4Eu, seen in infrared spectra alone; and B2u, seen in neither.", "Only a few kinds of bond are examined in naming a mode's motion, so it may also stretch others.", "The lines are at their harmonic, transverse frequencies. Stability away from Γ wasn't calculated. Intensities are areas, averaged over directions and for a mole of the formula as it's written. A relative one has the largest as 100, and is null where symmetry forbids the line. Brackets give the direction of the field that is absorbed. Only the main shares of the kinetic energy are given.", "The remaining notes are on the crystal's structure and ground state.", "The gap of a halide in r²SCAN is typically 25 to 35% too narrow, by our tests."], "caution": "Some of these results are doubtful; see the notes after them.", "values": {"infrared_active_lines": 7, "strongest_line_cm-1": 392, "its_intensity_km_per_mol": 437, "total_intensity_km_per_mol": 1457, "highest_polar_longitudinal_frequency_cm-1": 443, "lines": [{"frequency_cm-1": 54, "symmetry": "Eg", "relative_intensity": null, "raman_active": true, "kinetic_energy": "Cs 99%"}, {"frequency_cm-1": 87, "symmetry": "A1g", "relative_intensity": null, "raman_active": true, "kinetic_energy": "Cs 100%"}, {"frequency_cm-1": 88, "symmetry": "Eu (⊥ c)", "relative_intensity": 50, "raman_active": false, "kinetic_energy": "F 55%, Cs 29%, Ca 16%"}, {"frequency_cm-1": 109, "symmetry": "A2u (∥ c)", "relative_intensity": 25, "raman_active": false, "kinetic_energy": "F 52%, Cs 30%, Ca 18%"}, {"frequency_cm-1": 118, "symmetry": "Eu (⊥ c)", "relative_intensity": 2, "raman_active": false, "kinetic_energy": "F 92%"}, {"frequency_cm-1": 119, "symmetry": "Eg", "relative_intensity": null, "raman_active": true, "kinetic_energy": "F 99%"}, {"frequency_cm-1": 139, "symmetry": "B2u", "relative_intensity": null, "raman_active": false, "kinetic_energy": "F 100%"}, {"frequency_cm-1": 178, "symmetry": "Eu (⊥ c)", "relative_intensity": 68, "raman_active": false, "kinetic_energy": "F 61%, Ca 39%"}, {"frequency_cm-1": 235, "symmetry": "A2u (∥ c)", "relative_intensity": 4, "raman_active": false, "kinetic_energy": "F 83%, Ca 16%"}, {"frequency_cm-1": 309, "symmetry": "A1g", "relative_intensity": null, "raman_active": true, "kinetic_energy": "F 100%", "motion": "stretches Ca–F"}, {"frequency_cm-1": 330, "symmetry": "A2u (∥ c)", "relative_intensity": 84, "raman_active": false, "kinetic_energy": "Ca 55%, F 45%", "motion": "stretches Ca–F"}, {"frequency_cm-1": 392, "symmetry": "Eu (⊥ c)", "relative_intensity": 100, "raman_active": false, "kinetic_energy": "F 72%, Ca 28%", "motion": "stretches Ca–F"}]}, "structure": {"cell": {"a": 4.491, "c": 14.869}, "sites": [["Cs", "4e", 0, 0, 0.3508], ["Ca", "2a", 0, 0, 0], ["F", "4c", 0, 0.5, 0], ["F", "4e", 0, 0, 0.1513]], "relaxed_in": "r²SCAN", "starting_structure": "a calculated one from the Materials Project"}, "ground_state": {"method": "r²SCAN", "program": "dft", "energy_above_hull_meV_per_atom": 0, "magnetic_order": "none"}, "notes_on_the_results": {"notes": ["The second strongest line, at 330 cm⁻¹, is 84% as strong as the strongest, so a small error could make them change places.", "The Born charges, as means over directions and each element's atoms, are 1.31 for Cs, 2.36 for Ca and −1.24 for F."]}, "run_times": {"this_property": ["r²SCAN DFPT Γ-point phonons, permittivity and Born charges with their ground state (7 atoms, 75 k-points, further k-points of its own for the field's response): 20 s on 4 vCPUs (AMD EPYC)."]}}